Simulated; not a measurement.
{"material": "Ti₃Ir on 3C-SiC(110)", "family": "contacts to silicon carbide", "design": {"semiconductor": "3C-SiC", "face": "(110)", "contact": "Ti3Ir"}, "name": "Ti₃Ir on 3C-SiC(110)", "semiconductor": "3C-SiC", "semiconductor_face": "(110)", "contact": "Ti3Ir", "contact_structure": "relaxed from COD 1537950", "contact_space_group": "Pm-3n", "spin": "none, so any magnetic order is left out", "terminating_element": null, "segregated_element": null, "method": "Periodic cells of alternating semiconductor and contact, each with two interfaces and its own orientation of the contact, which takes the strain. The learned potential PET-MAD chose each cell's endings and arrangement. Our DFT code then relaxed all but the semiconductor's middle in r²SCAN (PAW, 480 eV). A barrier joins r²SCAN's Fermi level to the bulk's HSE06 band edges through the electrostatic potential in that middle, with spin–orbit coupling in the valence edge. It and the interface energy are means of the cell's two interfaces. The interface energy is against the bulk semiconductor and the strained contact, whose strain energy is the learned potential's, at the chemical potentials given, which are in the middle of any range that is left free, and against the pure element for any added atoms. That with no reservoir has each cell at the potentials that favour it least, of those that the two crystals allow. A relaxation has settled once its forces are under 0.12 eV/Å and the next step promises under 0.03 eV, or once they are under 0.35 eV/Å and two steps have gained under 0.03 eV.", "check_against_measurements": {"summary": "This method failed its comparison with measurements on such contacts. Against 8 published barriers of cleanly laid or reacted contacts on bare 6H-SiC, it was 0.39 eV off (root mean square), and 0.18 eV too high on average. Seven more, on oxygen-covered 3C-SiC, were 0.71 eV too low. Over all 15, the difference between two contacts was 0.51 eV off, which is worse than the 0.41 eV of predicting none, and had the right sign in only 12 of 23 pairs that differ by 0.2 eV or more. Most compounds, and interface energies, are unchecked. The calculated gaps are 0.11 to 0.14 eV under the measured ones in Hara's thesis (Kyoto University). So these values are this method's, and aren't known to be a real contact's.", "properties": {}}, "notes": ["with one cell, the barrier is that of the arrangement found, and another search could give a different one", "every interface is clean and at 0 K; the search lets the outer 3 to 4 Å of each crystal mix, which for a reactive metal can take up most or all of the contact, as that may be only 11 Å thick", "the search is short and can miss the lowest arrangement, and the barriers have no image lowering or band bending", "the k-mesh is shifted to leave out the zone's centre, so states at a band's very edge aren't sampled; a negative barrier means that the Fermi level lies in the band, and its size is rough", "VASP supplied the band edges' small steps from the k-mesh to the true extrema, and the spin–orbit shift"], "caution": "Some of these results are doubtful; see the notes after them.", "electron_barrier_eV": -0.19, "hole_barrier_eV": 2.41, "hse06_band_gap_eV": 2.22, "interface_energy_J_per_m2": 0.71, "interface_energy_with_no_reservoir_J_per_m2": 1.2, "values_are": "means over the cells", "cells_without_a_result": 0, "barrier_standard_error_eV": 0.27, "barrier_standard_error_is": "from the 0.27 eV by which such a contact's cells usually scatter", "chemical_potentials_against_the_elements_eV": {"Si": -0.36, "C": -0.36, "Ti": -0.41, "Ir": -1.24}, "cells": [{"contact_face": "(110)", "contact_strains_percent": [6.7, 6.7], "area_angstrom2": 40.2, "formula": "C42Ir6Si42Ti24", "electron_barrier_eV": -0.19, "hole_barrier_eV": 2.41, "interface_energy_J_per_m2": 0.71, "k_mesh": [6, 4, 1], "largest_force_eV_per_angstrom": 0.054, "relaxation_settled": true, "thickest_mixed_layer_angstrom": 0.0, "contact_atoms": 30, "contact_atoms_over_3.6_angstrom_from_the_semiconductors": 18, "structure_from_the_learned_potential": {"lattice_angstrom": [[3.079, 4.354, 0.0], [-6.157, 4.354, 0.0], [-3.088, 2.166, 33.415]], "species": ["Ir", "Ir", "Ti", "Ti", "Ti", "Ti", "Ti", "Ti", "C", "Si", "C", "C", "Si", "Si", "C", "C", "Si", "Si", "Si", "C", "C", "Si", "Si", "C", "C", "Si", "C", "C", "C", "Si", "Si", "Si", "Si", "C", "Si", "C", "Si", "C", "Si", "C", "Si", "C", "Si", "C", "Si", "C", "Si", "C", "Si", "C", "Si", "C", "Si", "C", "Si", "C", "Si", "C", "Si", "C", "Si", "C", "Si", "C", "Si", "C", "Si", "C", "Si", "C", "Si", "C", "Si", "C", "Si", "C", "Si", "C", "Si", "C", "Si", "C", "Si", "Si", "C", "C", "Si", "Si", "C", "C", "C", "Si", "Ti", "Ti", "Ti", "Ti", "Ti", "Ti", "Ir", "Ir", "Ti", "Ti", "Ti", "Ti", "Ti", "Ti", "Ir", "Ir", "Ti", "Ti", "Ti", "Ti", "Ti", "Ti"], "cartesian_positions_angstrom": [[-2.276, 4.462, -14.962], [2.295, 4.426, -14.941], [-0.028, 2.536, -13.775], [0.067, 6.345, -13.767], [-3.086, 6.616, -13.591], [-4.583, 4.424, -13.342], [-1.585, 4.453, -12.568], [1.601, 4.41, -12.507], [-3.091, 3.359, -11.574], [-4.676, 6.376, -11.573], [-3.068, 7.642, -11.554], [0.011, 3.28, -11.528], [-1.552, 2.219, -11.52], [-1.509, 6.649, -11.512], [-1.533, 5.424, -10.048], [1.542, 5.408, -10.032], [-3.096, 4.376, -10.002], [-6.141, 4.334, -9.998], [0.002, 4.345, -9.989], [-4.628, 5.429, -9.962], [-3.073, 3.259, -8.489], [-1.537, 2.173, -8.468], [-1.537, 6.526, -8.471], [-0.003, 3.259, -8.47], [-3.08, 7.606, -8.472], [1.536, 2.178, -8.441], [-1.539, 1.084, -6.942], [-1.539, 5.441, -6.942], [-4.618, 5.436, -6.924], [-3.078, 4.35, -6.925], [-0.003, 4.354, -6.92], [0.002, -0.004, -6.921], [-1.54, 6.531, -5.385], [-3.077, 3.262, -5.396], [-4.618, 6.529, -5.379], [-3.079, 7.616, -5.392], [-1.538, 2.176, -5.385], [-0.0, 3.264, -5.393], [-3.079, 4.354, -3.848], [-1.539, 5.442, -3.848], [-6.157, 4.354, -3.848], [-4.618, 5.442, -3.848], [0.0, 4.354, -3.848], [-1.539, 1.088, -3.848], [-1.539, 6.531, -2.309], [-3.079, 3.265, -2.309], [-4.618, 6.531, -2.309], [-3.079, 7.619, -2.309], [-1.539, 2.177, -2.309], [0.0, 3.265, -2.309], [-3.079, 4.354, -0.77], [-1.539, 5.442, -0.77], [-6.157, 4.354, -0.77], [-4.618, 5.442, -0.77], [0.0, 4.354, -0.77], [-1.539, 1.088, -0.77], [-1.539, 6.531, 0.77], [-3.079, 3.265, 0.77], [-4.618, 6.531, 0.77], [-3.079, 7.619, 0.77], [-1.539, 2.177, 0.77], [0.0, 3.265, 0.77], [-3.079, 4.354, 2.309], [-1.539, 5.442, 2.309], [-6.157, 4.354, 2.309], [-4.618, 5.442, 2.309], [0.0, 4.354, 2.309], [-1.539, 1.088, 2.309], [-1.539, 6.531, 3.848], [-3.079, 3.265, 3.848], [-4.618, 6.531, 3.848], [-3.079, 7.619, 3.848], [-1.539, 2.177, 3.848], [0.0, 3.265, 3.848], [-3.077, 4.35, 5.386], [-1.533, 5.436, 5.407], [-6.161, 4.355, 5.367], [-4.621, 5.43, 5.394], [0.002, 4.349, 5.384], [-1.543, 1.084, 5.392], [-1.538, 2.167, 6.912], [-3.089, 7.602, 6.883], [-1.557, 6.55, 6.923], [-4.603, 6.509, 6.921], [0.002, 3.23, 6.947], [-3.072, 3.247, 6.964], [-3.053, 4.469, 8.429], [-0.014, 4.392, 8.437], [-1.531, 1.099, 8.449], [-4.61, 5.463, 8.477], [-1.554, 5.53, 8.496], [-3.138, 8.551, 8.492], [0.056, 2.23, 9.436], [-3.124, 2.273, 9.494], [-3.048, 6.599, 10.267], [-4.628, 4.436, 10.515], [-1.474, 4.168, 10.682], [1.506, 4.709, 10.698], [0.754, 2.242, 11.871], [-0.741, 6.634, 11.886], [-3.183, 8.278, 12.812], [-2.95, 4.926, 12.796], [0.017, 4.425, 13.439], [-1.528, 2.254, 13.317], [-1.479, 7.106, 14.31], [-4.657, 6.101, 14.303], [-2.3, 4.425, 15.166], [2.321, 4.425, 15.172], [-0.041, 6.097, 16.039], [0.053, 2.752, 16.031], [-3.071, 6.605, 17.026], [-4.608, 4.424, 16.902], [1.664, 4.923, 17.54], [-1.651, 3.922, 17.527]]}, "structure_relaxed_in_r2scan": {"lattice_angstrom": [[3.079, 4.354, 0.0], [-6.157, 4.354, 0.0], [-3.085, 2.159, 33.299]], "species": ["Ir", "Ir", "Ti", "Ti", "Ti", "Ti", "Ti", "Ti", "C", "Si", "C", "C", "Si", "Si", "C", "C", "Si", "Si", "Si", "C", "C", "Si", "Si", "C", "C", "Si", "C", "C", "C", "Si", "Si", "Si", "Si", "C", "Si", "C", "Si", "C", "Si", "C", "Si", "C", "Si", "C", "Si", "C", "Si", "C", "Si", "C", "Si", "C", "Si", "C", "Si", "C", "Si", "C", "Si", "C", "Si", "C", "Si", "C", "Si", "C", "Si", "C", "Si", "C", "Si", "C", "Si", "C", "Si", "C", "Si", "C", "Si", "C", "Si", "C", "Si", "Si", "C", "C", "Si", "Si", "C", "C", "C", "Si", "Ti", "Ti", "Ti", "Ti", "Ti", "Ti", "Ir", "Ir", "Ti", "Ti", "Ti", "Ti", "Ti", "Ti", "Ir", "Ir", "Ti", "Ti", "Ti", "Ti", "Ti", "Ti"], "cartesian_positions_angstrom": [[-2.281, 4.464, -14.941], [2.313, 4.442, -14.929], [-0.051, 2.55, -13.781], [0.051, 6.315, -13.757], [-3.062, 6.6, -13.581], [-4.588, 4.409, -13.381], [-1.62, 4.433, -12.557], [1.622, 4.372, -12.519], [-3.096, 3.35, -11.55], [-4.69, 6.336, -11.612], [-3.042, 7.66, -11.569], [-0.004, 3.263, -11.535], [-1.577, 2.194, -11.531], [-1.499, 6.633, -11.523], [-1.531, 5.438, -10.025], [1.542, 5.416, -10.014], [-3.094, 4.384, -10.004], [-6.138, 4.337, -10.01], [0.001, 4.346, -10.011], [-4.627, 5.439, -9.962], [-3.073, 3.266, -8.477], [-1.537, 2.176, -8.473], [-1.535, 6.532, -8.474], [-0.003, 3.265, -8.47], [-3.078, 7.613, -8.467], [1.536, 2.183, -8.455], [-1.538, 1.087, -6.935], [-1.538, 5.443, -6.934], [-4.618, 5.442, -6.922], [-3.078, 4.354, -6.928], [-0.001, 4.355, -6.928], [0.003, -0.001, -6.927], [-1.54, 6.531, -5.389], [-3.078, 3.265, -5.39], [-4.617, 6.53, -5.385], [-3.078, 7.62, -5.388], [-1.539, 2.177, -5.389], [0.001, 3.266, -5.39], [-3.079, 4.354, -3.848], [-1.539, 5.442, -3.848], [-6.157, 4.354, -3.848], [-4.618, 5.442, -3.848], [0.0, 4.354, -3.848], [-1.539, 1.088, -3.848], [-1.539, 6.531, -2.309], [-3.079, 3.265, -2.309], [-4.618, 6.531, -2.309], [-3.079, 7.619, -2.309], [-1.539, 2.177, -2.309], [0.0, 3.265, -2.309], [-3.079, 4.354, -0.77], [-1.539, 5.442, -0.77], [-6.157, 4.354, -0.77], [-4.618, 5.442, -0.77], [0.0, 4.354, -0.77], [-1.539, 1.088, -0.77], [-1.539, 6.531, 0.77], [-3.079, 3.265, 0.77], [-4.618, 6.531, 0.77], [-3.079, 7.619, 0.77], [-1.539, 2.177, 0.77], [0.0, 3.265, 0.77], [-3.079, 4.354, 2.309], [-1.539, 5.442, 2.309], [-6.157, 4.354, 2.309], [-4.618, 5.442, 2.309], [0.0, 4.354, 2.309], [-1.539, 1.088, 2.309], [-1.539, 6.531, 3.848], [-3.079, 3.265, 3.848], [-4.618, 6.531, 3.848], [-3.079, 7.619, 3.848], [-1.539, 2.177, 3.848], [0.0, 3.265, 3.848], [-3.076, 4.354, 5.392], [-1.535, 5.442, 5.397], [-6.161, 4.359, 5.38], [-4.619, 5.436, 5.388], [0.001, 4.353, 5.392], [-1.543, 1.088, 5.39], [-1.54, 2.168, 6.933], [-3.089, 7.615, 6.886], [-1.556, 6.559, 6.925], [-4.6, 6.513, 6.933], [0.002, 3.238, 6.933], [-3.071, 3.26, 6.944], [-3.04, 4.454, 8.445], [-0.038, 4.369, 8.452], [-1.545, 1.085, 8.458], [-4.582, 5.481, 8.493], [-1.558, 5.525, 8.471], [-3.153, 8.511, 8.536], [0.082, 2.193, 9.444], [-3.161, 2.253, 9.482], [-3.051, 6.581, 10.305], [-4.604, 4.418, 10.506], [-1.489, 4.133, 10.683], [1.487, 4.724, 10.706], [0.77, 2.257, 11.856], [-0.745, 6.633, 11.867], [-3.186, 8.316, 12.771], [-2.932, 4.934, 12.768], [0.002, 4.442, 13.455], [-1.525, 2.27, 13.253], [-1.515, 7.122, 14.282], [-4.617, 6.128, 14.272], [-2.297, 4.445, 15.11], [2.321, 4.444, 15.117], [-0.001, 6.124, 15.956], [0.022, 2.765, 15.944], [-3.064, 6.617, 16.975], [-4.619, 4.438, 16.772], [1.684, 4.927, 17.457], [-1.649, 3.954, 17.454]]}}], "notes_on_the_results": {"notes": ["at electron barriers under 0.02 eV the Fermi level is inside r²SCAN's own conduction band, whose electrons may hold the barrier up", "the search could add or remove atoms at the chemical potentials given, as if from a reservoir, and the interface energy includes what that gained; had the two crystals been their only source, with pure elements left over, the same cells would give 1.20 J/m², or less if those elements reacted in turn"]}, "run_times": ["structure search with the learned potential PET-MAD (114 atoms): 550 s on 16 vCPUs (AMD EPYC).", "r²SCAN relaxation in our DFT code (114 atoms): 124 s on 16 vCPUs (AMD EPYC).", "r²SCAN single point in our DFT code (114 atoms): 298 s on 16 vCPUs (AMD EPYC)."]}